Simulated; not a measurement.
{"material": "Ti₂AlC on In₂AsP(001)", "family": "semiconductors under one contact", "design": {"semiconductor": "In2AsP", "face": "(001)", "contact": "Ti2AlC"}, "name": "Ti₂AlC on In₂AsP(001)", "semiconductor": "In2AsP", "semiconductor_face": "(001)", "contact": "Ti2AlC", "contact_structure": "MAX phase", "contact_space_group": "P6_3/mmc", "spin": "none, so any magnetic order is left out", "terminating_element": null, "segregated_element": null, "method": "Periodic cells of alternating semiconductor and contact, each with two interfaces and its own orientation of the contact, which takes the strain. The learned potential PET-MAD chose each cell's endings and arrangement. Our DFT code then relaxed all but the semiconductor's middle in r²SCAN (PAW, 480 eV). A barrier joins r²SCAN's Fermi level to the bulk's HSE06 band edges through the electrostatic potential in that middle, with spin–orbit coupling in the valence edge. It and the interface energy are means of the cell's two interfaces. The interface energy is against the bulk semiconductor and the strained contact, whose strain energy is the learned potential's, at the chemical potentials given, which are in the middle of any range that is left free, and against the pure element for any added atoms. That with no reservoir has each cell at the potentials that favour it least, of those that the two crystals allow with the difference between the two mixed elements held as given. A relaxation has settled once its forces are under 0.12 eV/Å and the next step promises under 0.03 eV, or once they are under 0.35 eV/Å and two steps have gained under 0.03 eV.", "check_against_measurements": {"summary": "The calculated electron barriers were compared with 84 published values, for cleanly laid metals and a few silicides on 16 semiconductors, and their difference between two semiconductors under one contact was 0.42 eV off (root mean square), or 0.38 eV without two partly finished cases. Diamond, SiC, GaN and ZnO were then set aside, as their barriers had been 0.6 to 1.2 eV off in separate checks of changing the contact, and on the other eleven it was 0.30 eV off, against 0.58 eV for predicting none, with barriers that were 0.16 eV too low on average, and nearly 0.4 eV on ZnS, ZnTe and CdTe. The difference between two contacts on one III–V crystal was worse than predicting none, and so was that between two nitrides or other such compounds on Si or Ge. On Ge, counting a later comparison, six of the seven contacts that were calculated under 0.35 eV measure 0.49 to 0.60. The ordered alloys, InAs, GaSb, AlSb, AlP, BP, BAs, BeTe, CdSe, the polar faces of CdS, compound contacts on any of these but Si and Ge, hole barriers, interface energies and the effect of changing the face are unchecked.", "properties": {"electron barrier": {"bar": "missed, with an error in a change of 0.42 eV, against a bar of 0.40 and 1.50 for predicting no change, once two partly finished cases are counted", "least_change_taken_as_resolved": "0.45 eV"}}, "failed": {"a barrier's change between two contacts on one III–V crystal": "an error in a change of 0.22 eV, against a bar of 0.40 and 0.17 for predicting no change", "a barrier's change between two nitrides or other such compounds on Si or Ge": "an error in a change of 0.36 eV, against a bar of 0.40 and 0.26 for predicting no change"}}, "notes": ["arsenic's chemical potential is against its layers as r²SCAN relaxed them, which lie much further apart than in grey arsenic", "every interface is clean and at 0 K; the search lets the outer 3 to 4 Å of each crystal mix, which for a reactive metal can take up most or all of the contact, as that may be only 11 Å thick", "the search is short and can miss the lowest arrangement, and the barriers have no image lowering or band bending", "the k-mesh is shifted to leave out the zone's centre, so states at a band's very edge aren't sampled; a negative barrier means that the Fermi level lies in the band, and its size is rough", "VASP supplied the band edges' small steps from the k-mesh to the true extrema, and the spin–orbit shift", "the two mixed elements' chemical potentials differ as the energies of formation of InAs and InP do, or as nearly as the contact allows", "In₂AsP is an ordered crystal, which stands for the alloy with equal parts"], "caution": "Some of these results are doubtful; see the notes after them.", "electron_barrier_eV": -0.25, "hole_barrier_eV": 1.0, "hse06_band_gap_eV": 0.75, "interface_energy_J_per_m2": -0.25, "interface_energy_with_no_reservoir_J_per_m2": 1.26, "values_are": "means over the cells", "cells_without_a_result": 0, "barrier_standard_error_eV": 0.1, "barrier_standard_error_is": "from the 0.14 eV by which such a contact's cells usually scatter", "chemical_potentials_against_the_elements_eV": {"In": -0.37, "As": -0.39, "P": -0.37, "Ti": -0.55, "Al": -1.1, "C": -1.1}, "cells": [{"contact_face": "(0001)", "contact_strains_percent": [-1.7, -5.4], "area_angstrom2": 90.2, "formula": "C48Al36As27In45P26Ti97", "electron_barrier_eV": -0.17, "hole_barrier_eV": 0.92, "interface_energy_J_per_m2": -0.24, "rough_electron_barriers_at_the_semiconductors_upper_and_lower_faces_from_the_field_in_its_middle_eV": [-0.23, -0.11], "k_mesh": [4, 2, 1], "largest_force_eV_per_angstrom": 0.1, "relaxation_settled": true, "thickest_mixed_layer_angstrom": 0.8, "contact_atoms": 181, "contact_atoms_over_3.6_angstrom_from_the_semiconductors": 138, "structure_from_the_learned_potential": {"lattice_angstrom": [[4.247, 4.248, 0.0], [-12.742, 8.496, 0.0], [5.795, -4.286, 54.213]], "species": ["Ti", "Ti", "Ti", "Ti", "Ti", "Ti", "Ti", "Ti", "Ti", "Ti", "Ti", "Ti", "C", "C", "C", "C", "C", "C", "C", "C", "C", "C", "C", "C", "Ti", "Ti", "Ti", "Ti", "Ti", "Ti", "Ti", "Ti", "Ti", "Ti", "Ti", "Ti", "P", "P", "P", "P", "P", "P", "As", "In", "In", "In", "In", "In", "As", "As", "As", "As", "As", "In", "In", "In", "In", "In", "P", "P", "P", "P", "P", "In", "In", "In", "In", "In", "As", "As", "As", "As", "As", "In", "In", "In", "In", "In", "P", "P", "P", "P", "P", "In", "In", "In", "In", "In", "As", "As", "As", "As", "As", "In", "In", "In", "In", "In", "P", "P", "P", "P", "P", "In", "In", "In", "In", "In", "As", "As", "As", "As", "As", "In", "In", "In", "In", "In", "P", "P", "P", "P", "P", "In", "In", "In", "In", "Ti", "In", "As", "As", "As", "As", "As", "As", "Ti", "Ti", "Ti", "Ti", "Ti", "Ti", "Ti", "Ti", "Ti", "Ti", "Ti", "Ti", "C", "C", "C", "C", "C", "C", "C", "C", "C", "C", "C", "C", "Ti", "Ti", "Ti", "Ti", "Ti", "Ti", "Ti", "Ti", "Ti", "Ti", "Ti", "Ti", "Al", "Al", "Al", "Al", "Al", "Al", "Al", "Al", "Al", "Al", "Al", "Al", "Ti", "Ti", "Ti", "Ti", "Ti", "Ti", "Ti", "Ti", "Ti", "Ti", "Ti", "Ti", "C", "C", "C", "C", "C", "C", "C", "C", "C", "C", "C", "C", "Ti", "Ti", "Ti", "Ti", "Ti", "Ti", "Ti", "Ti", "Ti", "Ti", "Ti", "Ti", "Al", "Al", "Al", "Al", "Al", "Al", "Al", "Al", "Al", "Al", "Al", "Al", "Ti", "Ti", "Ti", "Ti", "Ti", "Ti", "Ti", "Ti", "Ti", "Ti", "Ti", "Ti", "C", "C", "C", "C", "C", "C", "C", "C", "C", "C", "C", "C", "Ti", "Ti", "Ti", "Ti", "Ti", "Ti", "Ti", "Ti", "Ti", "Ti", "Ti", "Ti", "Al", "Al", "Al", "Al", "Al", "Al", "Al", "Al", "Al", "Al", "Al", "Al"], "cartesian_positions_angstrom": [[-0.358, 2.692, -17.913], [1.776, 4.832, -17.91], [-1.103, 5.54, -17.865], [-10.26, 10.484, -17.866], [-3.201, 3.438, -17.856], [-12.392, 8.363, -17.854], [-4.629, 9.061, -17.811], [-7.454, 9.78, -17.817], [-9.568, 7.657, -17.816], [-6.725, 6.95, -17.804], [-6.038, 4.128, -17.799], [-3.913, 6.232, -17.797], [0.11, 4.332, -16.768], [-1.988, 2.24, -16.749], [2.952, 3.663, -16.708], [-8.378, 6.466, -16.668], [-0.585, 7.185, -16.68], [0.81, 1.514, -16.683], [-6.978, 11.426, -16.641], [-9.098, 9.312, -16.628], [-6.284, 8.602, -16.611], [-3.444, 7.872, -16.608], [-2.723, 5.047, -16.603], [-5.534, 5.754, -16.577], [0.607, 5.962, -15.612], [1.303, 3.171, -15.59], [-7.216, 5.294, -15.487], [-1.485, 3.838, -15.501], [-10.763, 8.852, -15.496], [-5.082, 7.391, -15.448], [-5.803, 10.25, -15.431], [-2.212, 6.683, -15.438], [-0.854, 1.076, -15.452], [-8.652, 11.002, -15.433], [-7.929, 8.136, -15.395], [-4.321, 4.52, -15.347], [-2.723, 2.753, -13.632], [-7.363, 9.865, -13.621], [-3.913, 6.38, -13.538], [-8.273, 6.289, -13.533], [0.008, 2.609, -13.55], [-0.67, 6.443, -13.466], [-10.411, 10.486, -13.476], [-8.428, 12.545, -12.74], [-4.252, 8.458, -12.022], [-4.246, 4.391, -11.929], [-8.441, 8.28, -11.88], [-0.085, 4.459, -11.756], [-10.76, 8.449, -10.684], [2.304, 4.316, -10.679], [-2.146, 8.528, -10.468], [-6.303, 8.455, -10.407], [-2.208, 4.271, -10.309], [-6.388, 10.679, -8.966], [-2.124, 6.433, -8.885], [-6.365, 6.36, -8.88], [2.111, 2.154, -9.076], [-2.11, 2.034, -8.934], [-8.495, 6.372, -7.501], [0.0, 6.372, -7.501], [-4.247, 6.372, -7.501], [-8.495, 10.62, -7.501], [0.0, 2.124, -7.501], [-8.495, 8.496, -6.048], [-4.247, 4.248, -6.048], [-4.247, 8.496, -6.048], [0.0, 0.0, -6.048], [0.0, 4.248, -6.048], [-10.618, 8.496, -4.501], [-6.371, 4.248, -4.501], [-6.371, 8.496, -4.501], [2.124, 4.248, -4.501], [-2.124, 4.248, -4.501], [-6.371, 10.62, -2.952], [-2.124, 6.372, -2.952], [-6.371, 6.372, -2.952], [2.124, 2.124, -2.952], [-2.124, 2.124, -2.952], [-8.495, 6.372, -1.5], [0.0, 6.372, -1.5], [-4.247, 6.372, -1.5], [-8.495, 10.62, -1.5], [0.0, 2.124, -1.5], [-8.495, 8.496, -0.047], [-4.247, 4.248, -0.047], [-4.247, 8.496, -0.047], [0.0, 0.0, -0.047], [0.0, 4.248, -0.047], [-10.618, 8.496, 1.5], [-6.371, 4.248, 1.5], [-6.371, 8.496, 1.5], [2.124, 4.248, 1.5], [-2.124, 4.248, 1.5], [-6.371, 10.62, 3.048], [-2.124, 6.372, 3.048], [-6.371, 6.372, 3.048], [2.124, 2.124, 3.048], [-2.124, 2.124, 3.048], [-8.495, 6.372, 4.501], [0.0, 6.372, 4.501], [-4.247, 6.372, 4.501], [-8.495, 10.62, 4.501], [0.0, 2.124, 4.501], [-8.495, 8.496, 5.954], [-4.247, 4.248, 5.954], [-4.247, 8.496, 5.954], [0.0, 0.0, 5.954], [0.0, 4.248, 5.954], [-10.618, 8.496, 7.501], [-6.371, 4.248, 7.501], [-6.371, 8.496, 7.501], [2.124, 4.248, 7.501], [-2.124, 4.248, 7.501], [-6.528, 10.648, 9.021], [-2.089, 6.358, 9.08], [-6.292, 6.368, 9.002], [2.119, 2.113, 9.087], [-2.063, 2.115, 9.013], [-8.499, 6.597, 10.231], [0.074, 6.277, 10.439], [-0.038, 1.83, 10.544], [-4.235, 6.516, 10.564], [-8.54, 10.859, 10.638], [-4.404, 8.84, 11.654], [0.283, 4.006, 11.755], [-8.505, 8.619, 11.765], [-0.006, 0.073, 12.648], [-0.342, 7.056, 12.722], [-4.302, 5.842, 13.051], [1.966, 2.5, 13.415], [-2.378, 8.429, 13.395], [-6.425, 8.438, 13.386], [-10.187, 7.485, 13.446], [-2.444, 2.019, 13.528], [-1.453, 5.051, 13.536], [-11.306, 8.851, 15.353], [-8.446, 8.101, 15.365], [-2.762, 6.636, 15.402], [-9.193, 10.964, 15.434], [-6.332, 10.21, 15.417], [-7.754, 5.237, 15.449], [-4.941, 4.509, 15.479], [-1.398, 0.98, 15.485], [-5.613, 7.356, 15.476], [0.694, 3.163, 15.506], [0.039, 5.942, 15.531], [-2.13, 3.781, 15.54], [-9.646, 9.282, 16.554], [-7.515, 11.42, 16.57], [-8.945, 6.46, 16.583], [-3.968, 7.849, 16.6], [0.259, 1.498, 16.628], [-6.128, 5.712, 16.622], [-3.295, 5.015, 16.651], [2.364, 3.588, 16.662], [-6.813, 8.557, 16.637], [-1.168, 7.124, 16.667], [-0.48, 4.308, 16.727], [-2.574, 2.153, 16.754], [-10.127, 7.645, 17.764], [-8.004, 9.764, 17.767], [4.046, 4.081, 17.802], [-5.167, 9.051, 17.792], [-7.31, 6.919, 17.793], [1.914, 1.937, 17.81], [-4.476, 6.212, 17.814], [-2.356, 8.327, 17.822], [-1.666, 5.498, 17.862], [-3.781, 3.374, 17.863], [-0.923, 2.645, 17.876], [1.191, 4.765, 17.881], [-1.403, 1.009, 20.141], [-11.319, 8.808, 20.109], [0.718, 3.132, 20.143], [-9.191, 10.935, 20.109], [-6.368, 10.239, 20.093], [-7.791, 5.283, 20.112], [-4.964, 4.575, 20.13], [-8.495, 8.117, 20.094], [-5.666, 7.407, 20.109], [-2.845, 6.695, 20.13], [-0.008, 5.98, 20.146], [-2.129, 3.854, 20.146], [4.023, 4.081, 22.431], [-10.136, 7.624, 22.422], [1.9, 1.956, 22.43], [-8.012, 9.748, 22.422], [-5.184, 9.042, 22.422], [-2.355, 8.334, 22.431], [-3.771, 3.377, 22.436], [-7.308, 6.918, 22.422], [-4.479, 6.211, 22.431], [-1.648, 5.501, 22.436], [1.188, 4.789, 22.434], [-0.936, 2.665, 22.435], [2.376, 3.603, 23.61], [-7.533, 11.391, 23.605], [0.252, 1.479, 23.611], [-9.657, 9.267, 23.605], [-6.828, 8.562, 23.603], [-4.0, 7.856, 23.608], [-1.169, 7.147, 23.614], [-8.952, 6.438, 23.603], [-6.124, 5.732, 23.608], [-3.293, 5.023, 23.614], [-0.459, 4.312, 23.614], [-2.582, 2.188, 23.614], [-1.396, 1.002, 24.795], [-11.304, 8.789, 24.792], [0.728, 3.126, 24.795], [-9.18, 10.913, 24.792], [-6.35, 10.207, 24.789], [-7.77, 5.254, 24.791], [-4.94, 4.546, 24.796], [-8.474, 8.083, 24.789], [-5.646, 7.378, 24.791], [-2.816, 6.669, 24.796], [0.017, 5.959, 24.797], [-2.106, 3.835, 24.797], [4.037, 4.064, 27.099], [-10.121, 7.604, 27.097], [1.913, 1.94, 27.099], [-7.998, 9.728, 27.097], [-5.167, 9.021, 27.097], [-2.335, 8.312, 27.099], [-3.75, 3.355, 27.101], [-7.29, 6.897, 27.097], [-4.459, 6.188, 27.099], [-1.626, 5.479, 27.101], [1.206, 4.771, 27.101], [-0.918, 2.647, 27.101], [-1.399, 0.997, 29.408], [-11.311, 8.788, 29.403], [0.725, 3.121, 29.407], [-9.187, 10.912, 29.403], [-6.356, 10.204, 29.401], [-7.77, 5.246, 29.4], [-4.935, 4.535, 29.403], [-8.479, 8.08, 29.4], [-5.646, 7.37, 29.4], [-2.812, 6.659, 29.403], [0.02, 5.951, 29.408], [-2.104, 3.827, 29.408], [2.37, 3.599, 30.586], [-7.542, 11.389, 30.58], [0.246, 1.475, 30.585], [-9.665, 9.265, 30.579], [-6.833, 8.557, 30.577], [-3.999, 7.846, 30.577], [-1.165, 7.136, 30.582], [-8.956, 6.433, 30.577], [-6.122, 5.722, 30.577], [-3.289, 5.012, 30.582], [-0.459, 4.304, 30.588], [-2.582, 2.18, 30.588], [4.016, 4.08, 31.769], [-10.144, 7.622, 31.761], [1.892, 1.955, 31.768], [-8.02, 9.746, 31.763], [-5.186, 9.036, 31.76], [-2.35, 8.324, 31.759], [-3.766, 3.367, 31.769], [-7.309, 6.912, 31.758], [-4.474, 6.2, 31.76], [-1.643, 5.491, 31.77], [1.186, 4.784, 31.775], [-0.937, 2.661, 31.774], [-1.424, 1.022, 34.094], [-11.344, 8.821, 34.084], [0.7, 3.142, 34.094], [-9.223, 10.945, 34.082], [-6.385, 10.238, 34.055], [-7.782, 5.263, 34.044], [-4.952, 4.554, 34.067], [-8.509, 8.111, 34.054], [-5.657, 7.389, 34.045], [-2.828, 6.681, 34.07], [-0.006, 5.975, 34.091], [-2.126, 3.85, 34.092]]}, "structure_relaxed_in_r2scan": {"lattice_angstrom": [[4.247, 4.248, 0.0], [-12.742, 8.496, 0.0], [5.797, -4.287, 54.222]], "species": ["Ti", "Ti", "Ti", "Ti", "Ti", "Ti", "Ti", "Ti", "Ti", "Ti", "Ti", "Ti", "C", "C", "C", "C", "C", "C", "C", "C", "C", "C", "C", "C", "Ti", "Ti", "Ti", "Ti", "Ti", "Ti", "Ti", "Ti", "Ti", "Ti", "Ti", "Ti", "P", "P", "P", "P", "P", "P", "As", "In", "In", "In", "In", "In", "As", "As", "As", "As", "As", "In", "In", "In", "In", "In", "P", "P", "P", "P", "P", "In", "In", "In", "In", "In", "As", "As", "As", "As", "As", "In", "In", "In", "In", "In", "P", "P", "P", "P", "P", "In", "In", "In", "In", "In", "As", "As", "As", "As", "As", "In", "In", "In", "In", "In", "P", "P", "P", "P", "P", "In", "In", "In", "In", "In", "As", "As", "As", "As", "As", "In", "In", "In", "In", "In", "P", "P", "P", "P", "P", "In", "In", "In", "In", "Ti", "In", "As", "As", "As", "As", "As", "As", "Ti", "Ti", "Ti", "Ti", "Ti", "Ti", "Ti", "Ti", "Ti", "Ti", "Ti", "Ti", "C", "C", "C", "C", "C", "C", "C", "C", "C", "C", "C", "C", "Ti", "Ti", "Ti", "Ti", "Ti", "Ti", "Ti", "Ti", "Ti", "Ti", "Ti", "Ti", "Al", "Al", "Al", "Al", "Al", "Al", "Al", "Al", "Al", "Al", "Al", "Al", "Ti", "Ti", "Ti", "Ti", "Ti", "Ti", "Ti", "Ti", "Ti", "Ti", "Ti", "Ti", "C", "C", "C", "C", "C", "C", "C", "C", "C", "C", "C", "C", "Ti", "Ti", "Ti", "Ti", "Ti", "Ti", "Ti", "Ti", "Ti", "Ti", "Ti", "Ti", "Al", "Al", "Al", "Al", "Al", "Al", "Al", "Al", "Al", "Al", "Al", "Al", "Ti", "Ti", "Ti", "Ti", "Ti", "Ti", "Ti", "Ti", "Ti", "Ti", "Ti", "Ti", "C", "C", "C", "C", "C", "C", "C", "C", "C", "C", "C", "C", "Ti", "Ti", "Ti", "Ti", "Ti", "Ti", "Ti", "Ti", "Ti", "Ti", "Ti", "Ti", "Al", "Al", "Al", "Al", "Al", "Al", "Al", "Al", "Al", "Al", "Al", "Al"], "cartesian_positions_angstrom": [[-0.356, 2.69, -17.916], [1.776, 4.833, -17.917], [-1.096, 5.534, -17.874], [-10.257, 10.492, -17.872], [-3.204, 3.428, -17.864], [-12.388, 8.355, -17.868], [-4.619, 9.058, -17.836], [-7.439, 9.772, -17.825], [-9.563, 7.648, -17.826], [-6.723, 6.943, -17.832], [-6.042, 4.122, -17.826], [-3.912, 6.23, -17.806], [0.114, 4.335, -16.762], [-1.992, 2.233, -16.74], [2.96, 3.662, -16.694], [-8.365, 6.454, -16.679], [-0.587, 7.179, -16.686], [0.825, 1.514, -16.692], [-6.969, 11.422, -16.656], [-9.09, 9.313, -16.642], [-6.273, 8.596, -16.631], [-3.445, 7.882, -16.622], [-2.726, 5.048, -16.62], [-5.539, 5.75, -16.599], [0.597, 5.961, -15.591], [1.309, 3.192, -15.586], [-7.2, 5.296, -15.472], [-1.485, 3.849, -15.51], [-10.74, 8.842, -15.509], [-5.082, 7.397, -15.457], [-5.802, 10.246, -15.448], [-2.24, 6.69, -15.446], [-0.845, 1.078, -15.483], [-8.634, 10.986, -15.463], [-7.914, 8.131, -15.438], [-4.342, 4.522, -15.398], [-2.717, 2.742, -13.636], [-7.378, 9.843, -13.627], [-3.964, 6.337, -13.551], [-8.349, 6.351, -13.564], [-0.058, 2.678, -13.574], [-0.769, 6.465, -13.494], [-10.449, 10.46, -13.487], [-8.396, 12.606, -12.828], [-4.259, 8.46, -12.08], [-4.198, 4.355, -11.932], [-8.474, 8.327, -11.861], [-0.074, 4.506, -11.79], [-10.797, 8.451, -10.663], [2.315, 4.3, -10.707], [-2.145, 8.519, -10.499], [-6.299, 8.458, -10.415], [-2.176, 4.259, -10.293], [-6.383, 10.683, -8.965], [-2.124, 6.433, -8.895], [-6.364, 6.349, -8.901], [2.106, 2.155, -9.078], [-2.109, 2.007, -8.944], [-8.495, 6.372, -7.501], [0.0, 6.372, -7.501], [-4.247, 6.372, -7.501], [-8.495, 10.62, -7.501], [0.0, 2.124, -7.501], [-8.495, 8.496, -6.048], [-4.247, 4.248, -6.048], [-4.247, 8.496, -6.048], [0.0, 0.0, -6.048], [0.0, 4.248, -6.048], [-10.618, 8.496, -4.501], [-6.371, 4.248, -4.501], [-6.371, 8.496, -4.501], [2.124, 4.248, -4.501], [-2.124, 4.248, -4.501], [-6.371, 10.62, -2.952], [-2.124, 6.372, -2.952], [-6.371, 6.372, -2.952], [2.124, 2.124, -2.952], [-2.124, 2.124, -2.952], [-8.495, 6.372, -1.5], [0.0, 6.372, -1.5], [-4.247, 6.372, -1.5], [-8.495, 10.62, -1.5], [0.0, 2.124, -1.5], [-8.495, 8.496, -0.047], [-4.247, 4.248, -0.047], [-4.247, 8.496, -0.047], [0.0, 0.0, -0.047], [0.0, 4.248, -0.047], [-10.618, 8.496, 1.5], [-6.371, 4.248, 1.5], [-6.371, 8.496, 1.5], [2.124, 4.248, 1.5], [-2.124, 4.248, 1.5], [-6.371, 10.62, 3.048], [-2.124, 6.372, 3.048], [-6.371, 6.372, 3.048], [2.124, 2.124, 3.048], [-2.124, 2.124, 3.048], [-8.495, 6.372, 4.501], [0.0, 6.372, 4.501], [-4.247, 6.372, 4.501], [-8.495, 10.62, 4.501], [0.0, 2.124, 4.501], [-8.495, 8.496, 5.954], [-4.247, 4.248, 5.954], [-4.247, 8.496, 5.954], [0.0, 0.0, 5.954], [0.0, 4.248, 5.954], [-10.618, 8.496, 7.501], [-6.371, 4.248, 7.501], [-6.371, 8.496, 7.501], [2.124, 4.248, 7.501], [-2.124, 4.248, 7.501], [-6.538, 10.645, 9.029], [-2.088, 6.357, 9.098], [-6.31, 6.369, 9.016], [2.135, 2.118, 9.1], [-2.046, 2.118, 9.032], [-8.515, 6.628, 10.246], [0.086, 6.319, 10.461], [-0.015, 1.867, 10.556], [-4.254, 6.538, 10.56], [-8.528, 10.902, 10.644], [-4.408, 8.864, 11.664], [0.287, 4.037, 11.791], [-8.557, 8.673, 11.786], [-0.014, 0.167, 12.73], [-0.348, 7.083, 12.759], [-4.347, 5.906, 13.056], [2.002, 2.515, 13.426], [-2.403, 8.435, 13.43], [-6.464, 8.439, 13.401], [-10.16, 7.454, 13.457], [-2.424, 2.01, 13.525], [-1.529, 5.101, 13.502], [-11.296, 8.822, 15.378], [-8.45, 8.094, 15.39], [-2.773, 6.642, 15.434], [-9.189, 10.93, 15.432], [-6.336, 10.206, 15.44], [-7.761, 5.243, 15.473], [-4.948, 4.513, 15.482], [-1.397, 0.943, 15.475], [-5.621, 7.345, 15.48], [0.686, 3.117, 15.5], [0.032, 5.925, 15.506], [-2.137, 3.762, 15.519], [-9.648, 9.269, 16.571], [-7.518, 11.404, 16.58], [-8.949, 6.454, 16.609], [-3.98, 7.845, 16.62], [0.253, 1.469, 16.624], [-6.128, 5.708, 16.642], [-3.295, 4.999, 16.64], [2.365, 3.563, 16.665], [-6.81, 8.545, 16.645], [-1.166, 7.119, 16.663], [-0.48, 4.287, 16.697], [-2.578, 2.132, 16.734], [-10.133, 7.631, 17.779], [-8.011, 9.753, 17.779], [4.037, 4.064, 17.82], [-5.17, 9.04, 17.814], [-7.308, 6.908, 17.82], [1.904, 1.921, 17.824], [-4.473, 6.198, 17.828], [-2.355, 8.314, 17.838], [-1.665, 5.475, 17.842], [-3.779, 3.357, 17.852], [-0.926, 2.624, 17.859], [1.185, 4.748, 17.867], [-1.427, 1.014, 20.139], [-11.341, 8.806, 20.121], [0.7, 3.128, 20.143], [-9.218, 10.943, 20.118], [-6.386, 10.246, 20.101], [-7.807, 5.282, 20.123], [-4.975, 4.583, 20.132], [-8.516, 8.12, 20.105], [-5.679, 7.414, 20.119], [-2.856, 6.691, 20.13], [-0.026, 5.978, 20.139], [-2.141, 3.855, 20.137], [4.02, 4.074, 22.433], [-10.136, 7.615, 22.43], [1.897, 1.948, 22.434], [-8.013, 9.74, 22.43], [-5.182, 9.032, 22.428], [-2.352, 8.322, 22.433], [-3.77, 3.366, 22.44], [-7.305, 6.907, 22.426], [-4.477, 6.201, 22.432], [-1.646, 5.489, 22.439], [1.188, 4.78, 22.438], [-0.936, 2.656, 22.44], [2.375, 3.596, 23.615], [-7.535, 11.385, 23.609], [0.251, 1.472, 23.614], [-9.658, 9.261, 23.608], [-6.828, 8.554, 23.606], [-3.998, 7.848, 23.611], [-1.168, 7.138, 23.615], [-8.951, 6.43, 23.606], [-6.122, 5.724, 23.61], [-3.292, 5.015, 23.615], [-0.459, 4.305, 23.616], [-2.583, 2.18, 23.617], [-1.395, 0.996, 24.791], [-11.304, 8.784, 24.788], [0.728, 3.12, 24.791], [-9.18, 10.908, 24.788], [-6.349, 10.201, 24.784], [-7.767, 5.247, 24.787], [-4.939, 4.54, 24.791], [-8.473, 8.077, 24.784], [-5.644, 7.37, 24.788], [-2.815, 6.663, 24.791], [0.018, 5.953, 24.791], [-2.106, 3.829, 24.792], [4.058, 4.039, 27.097], [-10.1, 7.579, 27.094], [1.934, 1.914, 27.097], [-7.976, 9.704, 27.094], [-5.146, 8.995, 27.094], [-2.315, 8.287, 27.097], [-3.729, 3.33, 27.1], [-7.269, 6.872, 27.094], [-4.439, 6.163, 27.097], [-1.607, 5.454, 27.1], [1.227, 4.746, 27.1], [-0.898, 2.622, 27.1], [-1.398, 0.998, 29.408], [-11.31, 8.788, 29.406], [0.727, 3.122, 29.409], [-9.186, 10.913, 29.406], [-6.354, 10.204, 29.403], [-7.769, 5.247, 29.402], [-4.936, 4.538, 29.405], [-8.477, 8.081, 29.403], [-5.644, 7.372, 29.402], [-2.812, 6.662, 29.405], [0.02, 5.952, 29.41], [-2.104, 3.829, 29.411], [2.372, 3.6, 30.587], [-7.541, 11.39, 30.58], [0.247, 1.475, 30.586], [-9.663, 9.265, 30.581], [-6.832, 8.558, 30.578], [-3.999, 7.848, 30.578], [-1.166, 7.138, 30.583], [-8.955, 6.434, 30.578], [-6.122, 5.724, 30.578], [-3.29, 5.014, 30.584], [-0.458, 4.306, 30.588], [-2.582, 2.182, 30.587], [4.016, 4.078, 31.767], [-10.142, 7.619, 31.756], [1.893, 1.952, 31.762], [-8.018, 9.742, 31.759], [-5.186, 9.035, 31.757], [-2.352, 8.323, 31.758], [-3.767, 3.367, 31.762], [-7.308, 6.909, 31.757], [-4.477, 6.201, 31.757], [-1.644, 5.492, 31.761], [1.187, 4.783, 31.768], [-0.936, 2.658, 31.768], [-1.441, 1.039, 34.08], [-11.362, 8.832, 34.081], [0.686, 3.152, 34.083], [-9.238, 10.955, 34.081], [-6.4, 10.251, 34.057], [-7.793, 5.27, 34.043], [-4.969, 4.572, 34.067], [-8.522, 8.114, 34.055], [-5.673, 7.403, 34.045], [-2.84, 6.693, 34.065], [-0.024, 5.987, 34.084], [-2.135, 3.861, 34.086]]}}, {"contact_face": "(0001)", "contact_strains_percent": [2.0, -6.2], "area_angstrom2": 108.3, "formula": "C56Al42As32In54P31Ti113", "electron_barrier_eV": -0.33, "hole_barrier_eV": 1.08, "interface_energy_J_per_m2": -0.26, "rough_electron_barriers_at_the_semiconductors_upper_and_lower_faces_from_the_field_in_its_middle_eV": [-0.43, -0.23], "k_mesh": [4, 2, 1], "largest_force_eV_per_angstrom": 0.114, "relaxation_settled": true, "thickest_mixed_layer_angstrom": 0.5, "contact_atoms": 211, "contact_atoms_over_3.6_angstrom_from_the_semiconductors": 162, "structure_from_the_learned_potential": {"lattice_angstrom": [[4.247, 4.248, 0.0], [-12.742, 12.744, 0.0], [-1.351, -0.374, 54.155]], "species": ["Ti", "Ti", "Ti", "Ti", "Ti", "Ti", "Ti", "Ti", "Ti", "Ti", "Ti", "Ti", "Ti", "Ti", "C", "C", "C", "C", "C", "C", "C", "C", "C", "C", "C", "C", "C", "C", "Ti", "Ti", "Ti", "Ti", "Ti", "Ti", "Ti", "Ti", "Ti", "Ti", "Ti", "Ti", "Ti", "Ti", "P", "P", "P", "P", "P", "P", "P", "As", "In", "In", "In", "In", "In", "In", "As", "As", "As", "As", "As", "As", "In", "In", "In", "In", "In", "In", "P", "P", "P", "P", "P", "P", "In", "In", "In", "In", "In", "In", "As", "As", "As", "As", "As", "As", "In", "In", "In", "In", "In", "In", "P", "P", "P", "P", "P", "P", "In", "In", "In", "In", "In", "In", "As", "As", "As", "As", "As", "As", "In", "In", "In", "In", "In", "In", "P", "P", "P", "P", "P", "P", "In", "In", "In", "In", "In", "In", "As", "As", "As", "As", "As", "As", "In", "In", "In", "In", "In", "In", "P", "P", "P", "P", "P", "P", "In", "In", "In", "In", "In", "In", "Ti", "As", "As", "As", "As", "As", "As", "As", "Ti", "Ti", "Ti", "Ti", "Ti", "Ti", "Ti", "Ti", "Ti", "Ti", "Ti", "Ti", "Ti", "Ti", "C", "C", "C", "C", "C", "C", "C", "C", "C", "C", "C", "C", "C", "C", "Ti", "Ti", "Ti", "Ti", "Ti", "Ti", "Ti", "Ti", "Ti", "Ti", "Ti", "Ti", "Ti", "Ti", "Al", "Al", "Al", "Al", "Al", "Al", "Al", "Al", "Al", "Al", "Al", "Al", "Al", "Al", "Ti", "Ti", "Ti", "Ti", "Ti", "Ti", "Ti", "Ti", "Ti", "Ti", "Ti", "Ti", "Ti", "Ti", "C", "C", "C", "C", "C", "C", "C", "C", "C", "C", "C", "C", "C", "C", "Ti", "Ti", "Ti", "Ti", "Ti", "Ti", "Ti", "Ti", "Ti", "Ti", "Ti", "Ti", "Ti", "Ti", "Al", "Al", "Al", "Al", "Al", "Al", "Al", "Al", "Al", "Al", "Al", "Al", "Al", "Al", "Ti", "Ti", "Ti", "Ti", "Ti", "Ti", "Ti", "Ti", "Ti", "Ti", "Ti", "Ti", "Ti", "Ti", "C", "C", "C", "C", "C", "C", "C", "C", "C", "C", "C", "C", "C", "C", "Ti", "Ti", "Ti", "Ti", "Ti", "Ti", "Ti", "Ti", "Ti", "Ti", "Ti", "Ti", "Ti", "Ti", "Al", "Al", "Al", "Al", "Al", "Al", "Al", "Al", "Al", "Al", "Al", "Al", "Al", "Al"], "cartesian_positions_angstrom": [[-0.37, 3.924, -17.854], [-1.273, 6.677, -17.855], [1.747, 6.044, -17.844], [-3.412, 4.553, -17.85], [-4.291, 7.296, -17.84], [-2.164, 9.414, -17.833], [-7.334, 7.913, -17.785], [0.534, 1.184, -17.782], [2.661, 3.327, -17.782], [-9.181, 13.347, -17.758], [-5.224, 10.006, -17.769], [-7.024, 15.485, -17.752], [-8.249, 10.606, -17.75], [-6.13, 12.742, -17.749], [-2.101, 3.445, -16.714], [-5.962, 6.81, -16.698], [0.038, 5.567, -16.707], [0.939, 2.836, -16.665], [-0.858, 8.292, -16.677], [-2.981, 6.186, -16.678], [-4.789, 11.633, -16.636], [-8.741, 14.999, -16.632], [-3.86, 8.907, -16.644], [3.044, 4.949, -16.614], [-7.848, 12.244, -16.583], [-9.943, 10.118, -16.553], [-10.901, 12.867, -16.544], [-6.93, 9.504, -16.539], [-1.668, 5.064, -15.555], [-0.822, 2.349, -15.532], [-3.391, 10.551, -15.505], [-2.564, 7.794, -15.514], [-7.45, 13.904, -15.473], [-9.526, 11.751, -15.446], [0.463, 7.206, -15.486], [-4.685, 5.663, -15.482], [1.275, 4.479, -15.452], [-10.489, 14.528, -15.412], [-5.528, 8.392, -15.412], [-6.519, 11.12, -15.392], [-8.639, 8.969, -15.369], [-8.374, 16.634, -15.36], [-3.997, 7.178, -13.608], [-0.392, 5.699, -13.584], [-8.369, 10.711, -13.543], [-4.896, 10.855, -13.556], [0.617, 1.801, -13.556], [-8.651, 14.79, -13.528], [-6.162, 6.772, -13.528], [1.959, 6.049, -13.462], [-4.222, 4.29, -12.726], [-8.497, 8.618, -12.0], [-8.475, 12.754, -11.965], [-8.46, 16.831, -11.946], [-0.016, 3.793, -11.856], [-4.208, 9.016, -11.788], [-1.893, 8.576, -10.658], [-2.317, 4.207, -10.656], [-6.36, 12.784, -10.458], [2.15, 4.203, -10.434], [-6.398, 8.534, -10.438], [-10.587, 12.702, -10.445], [-6.381, 10.647, -8.907], [-10.616, 10.616, -8.888], [-2.122, 6.386, -9.067], [-2.089, 10.593, -8.952], [2.128, 2.097, -8.901], [2.087, 6.414, -8.964], [-4.247, 10.62, -7.501], [-8.495, 10.62, -7.501], [0.0, 6.372, -7.501], [-4.247, 6.372, -7.501], [-8.495, 14.868, -7.501], [0.0, 2.124, -7.501], [-4.247, 12.744, -6.048], [-8.495, 12.744, -6.048], [0.0, 8.496, -6.048], [-4.247, 8.496, -6.048], [0.0, 0.0, -6.048], [0.0, 4.248, -6.048], [-6.371, 12.744, -4.501], [-10.618, 12.744, -4.501], [-2.124, 8.496, -4.501], [-6.371, 8.496, -4.501], [2.124, 4.248, -4.501], [-2.124, 4.248, -4.501], [-6.371, 10.62, -2.952], [-10.618, 10.62, -2.952], [-2.124, 6.372, -2.952], [-2.124, 10.62, -2.952], [2.124, 2.124, -2.952], [2.124, 6.372, -2.952], [-4.247, 10.62, -1.5], [-8.495, 10.62, -1.5], [0.0, 6.372, -1.5], [-4.247, 6.372, -1.5], [-8.495, 14.868, -1.5], [0.0, 2.124, -1.5], [-4.247, 12.744, -0.047], [-8.495, 12.744, -0.047], [0.0, 8.496, -0.047], [-4.247, 8.496, -0.047], [0.0, 0.0, -0.047], [0.0, 4.248, -0.047], [-6.371, 12.744, 1.5], [-10.618, 12.744, 1.5], [-2.124, 8.496, 1.5], [-6.371, 8.496, 1.5], [2.124, 4.248, 1.5], [-2.124, 4.248, 1.5], [-6.371, 10.62, 3.048], [-10.618, 10.62, 3.048], [-2.124, 6.372, 3.048], [-2.124, 10.62, 3.048], [2.124, 2.124, 3.048], [2.124, 6.372, 3.048], [-4.247, 10.62, 4.501], [-8.495, 10.62, 4.501], [0.0, 6.372, 4.501], [-4.247, 6.372, 4.501], [-8.495, 14.868, 4.501], [0.0, 2.124, 4.501], [-4.247, 12.744, 5.954], [-8.495, 12.744, 5.954], [0.0, 8.496, 5.954], [-4.247, 8.496, 5.954], [0.0, 0.0, 5.954], [0.0, 4.248, 5.954], [-6.371, 12.744, 7.501], [-10.618, 12.744, 7.501], [-2.124, 8.496, 7.501], [-6.371, 8.496, 7.501], [2.124, 4.248, 7.501], [-2.124, 4.248, 7.501], [-6.358, 10.612, 9.144], [-10.56, 10.645, 9.025], [-2.091, 6.36, 8.985], [-2.166, 10.602, 9.088], [2.059, 2.135, 8.968], [2.118, 6.369, 9.005], [-8.534, 15.172, 10.325], [-4.189, 6.136, 10.407], [-0.013, 2.092, 10.45], [0.011, 6.366, 10.452], [-8.538, 10.651, 10.643], [-4.234, 10.52, 10.725], [-8.556, 13.063, 11.566], [-0.011, 4.236, 11.767], [-4.115, 8.212, 11.829], [0.101, 8.384, 12.032], [-0.058, 0.1, 12.041], [-4.28, 11.849, 13.026], [-9.032, 10.554, 13.098], [-10.515, 12.848, 13.468], [-1.918, 3.684, 13.494], [1.945, 4.255, 13.51], [-2.073, 7.895, 13.525], [-7.042, 13.825, 13.607], [-5.664, 6.991, 13.613], [-6.572, 10.132, 13.657], [2.149, 6.207, 15.468], [0.027, 4.119, 15.468], [1.029, 1.351, 15.498], [-6.97, 8.099, 15.561], [-8.732, 13.464, 15.553], [-3.935, 7.478, 15.543], [-1.809, 9.609, 15.554], [-2.997, 4.755, 15.538], [-0.926, 6.875, 15.553], [-10.836, 11.328, 15.58], [-5.695, 12.892, 15.603], [-4.89, 10.202, 15.619], [3.095, 3.498, 15.587], [-7.85, 10.796, 15.716], [-0.374, 2.474, 16.598], [0.836, 7.343, 16.634], [-12.179, 12.491, 16.682], [-1.3, 5.211, 16.663], [-10.078, 14.601, 16.686], [-3.12, 10.685, 16.728], [-4.339, 5.84, 16.702], [1.755, 4.591, 16.701], [-5.252, 8.551, 16.749], [-2.194, 7.95, 16.754], [-7.039, 13.986, 16.8], [-8.268, 9.154, 16.812], [-9.188, 11.888, 16.808], [-6.133, 11.278, 16.837], [-1.698, 3.568, 17.824], [0.421, 5.707, 17.827], [-0.779, 0.869, 17.839], [1.314, 2.966, 17.841], [-0.471, 8.44, 17.872], [-8.382, 15.119, 17.888], [-3.521, 9.044, 17.902], [-2.614, 6.304, 17.88], [-10.516, 12.999, 17.904], [-5.653, 6.916, 17.908], [-4.416, 11.766, 17.956], [-9.599, 10.256, 17.967], [-7.47, 12.387, 17.972], [-6.551, 9.634, 17.973], [-10.949, 11.363, 20.206], [0.888, 1.349, 20.174], [-6.976, 8.001, 20.223], [-7.898, 10.744, 20.236], [-8.823, 13.491, 20.207], [3.017, 3.472, 20.167], [2.118, 6.196, 20.15], [-3.028, 4.668, 20.165], [-3.947, 7.401, 20.189], [-4.846, 10.129, 20.222], [-5.767, 12.866, 20.233], [-0.011, 4.071, 20.148], [-0.905, 6.797, 20.166], [-1.822, 9.525, 20.189], [-10.513, 12.987, 22.495], [1.323, 2.972, 22.479], [-6.562, 9.646, 22.508], [-7.478, 12.38, 22.506], [-8.389, 15.111, 22.495], [-0.801, 0.848, 22.48], [-1.706, 3.576, 22.474], [-2.615, 6.306, 22.48], [-3.526, 9.037, 22.498], [-4.438, 11.77, 22.509], [-9.602, 10.256, 22.507], [0.417, 5.7, 22.474], [-0.491, 8.43, 22.481], [-5.65, 6.913, 22.498], [-9.188, 11.887, 23.669], [-10.098, 14.618, 23.657], [-5.235, 8.543, 23.666], [-6.15, 11.277, 23.673], [-7.064, 14.011, 23.669], [-12.221, 12.494, 23.658], [-0.384, 2.478, 23.646], [-1.29, 5.205, 23.643], [-2.199, 7.934, 23.653], [-3.111, 10.666, 23.667], [-8.273, 9.153, 23.673], [1.739, 4.602, 23.646], [0.833, 7.329, 23.643], [-4.322, 5.811, 23.653], [-10.899, 11.395, 24.835], [0.935, 1.381, 24.825], [-6.947, 8.05, 24.837], [-7.862, 10.786, 24.84], [-8.775, 13.519, 24.835], [3.059, 3.505, 24.825], [2.154, 6.231, 24.817], [-2.999, 4.71, 24.818], [-3.909, 7.44, 24.827], [-4.823, 10.174, 24.837], [-5.739, 12.91, 24.84], [0.03, 4.108, 24.817], [-0.875, 6.834, 24.818], [-1.785, 9.564, 24.827], [-10.47, 13.028, 27.133], [1.365, 3.013, 27.126], [-6.527, 9.692, 27.133], [-7.438, 12.423, 27.136], [-8.346, 15.152, 27.133], [-0.759, 0.889, 27.126], [-1.667, 3.618, 27.12], [-2.577, 6.349, 27.12], [-3.49, 9.082, 27.126], [-4.403, 11.816, 27.133], [-9.562, 10.299, 27.136], [0.457, 5.741, 27.12], [-0.453, 8.472, 27.12], [-5.613, 6.958, 27.125], [-10.891, 11.381, 29.437], [0.943, 1.364, 29.43], [-6.952, 8.049, 29.426], [-7.861, 10.778, 29.435], [-8.768, 13.505, 29.437], [3.066, 3.488, 29.43], [2.156, 6.218, 29.421], [-3.004, 4.704, 29.415], [-3.917, 7.44, 29.417], [-4.828, 10.173, 29.426], [-5.737, 12.902, 29.435], [0.032, 4.094, 29.421], [-0.88, 6.828, 29.415], [-1.793, 9.564, 29.417], [-9.182, 11.874, 30.605], [-10.091, 14.601, 30.6], [-5.24, 8.54, 30.586], [-6.15, 11.27, 30.598], [-7.059, 13.998, 30.604], [-12.214, 12.477, 30.6], [-0.383, 2.463, 30.588], [-1.294, 5.195, 30.579], [-2.206, 7.93, 30.577], [-3.116, 10.664, 30.587], [-8.274, 9.146, 30.598], [1.741, 4.587, 30.588], [0.83, 7.319, 30.579], [-4.329, 5.806, 30.577], [-10.506, 12.974, 31.776], [1.326, 2.958, 31.763], [-6.563, 9.64, 31.766], [-7.473, 12.369, 31.777], [-8.382, 15.098, 31.775], [-0.798, 0.834, 31.763], [-1.709, 3.566, 31.752], [-2.619, 6.299, 31.745], [-3.529, 9.033, 31.753], [-4.44, 11.764, 31.767], [-9.596, 10.245, 31.776], [0.415, 5.69, 31.751], [-0.496, 8.423, 31.745], [-5.652, 6.909, 31.753], [-10.931, 11.339, 34.092], [0.891, 1.317, 34.078], [-6.994, 8.019, 34.06], [-7.903, 10.736, 34.091], [-8.81, 13.465, 34.094], [3.022, 3.443, 34.076], [2.113, 6.164, 34.046], [-3.053, 4.664, 34.028], [-3.953, 7.406, 34.034], [-4.876, 10.137, 34.065], [-5.782, 12.867, 34.085], [-0.007, 4.045, 34.043], [-0.924, 6.788, 34.03], [-1.832, 9.529, 34.035]]}, "structure_relaxed_in_r2scan": {"lattice_angstrom": [[4.247, 4.248, 0.0], [-12.742, 12.744, 0.0], [-1.341, -0.362, 54.139]], "species": ["Ti", "Ti", "Ti", "Ti", "Ti", "Ti", "Ti", "Ti", "Ti", "Ti", "Ti", "Ti", "Ti", "Ti", "C", "C", "C", "C", "C", "C", "C", "C", "C", "C", "C", "C", "C", "C", "Ti", "Ti", "Ti", "Ti", "Ti", "Ti", "Ti", "Ti", "Ti", "Ti", "Ti", "Ti", "Ti", "Ti", "P", "P", "P", "P", "P", "P", "P", "As", "In", "In", "In", "In", "In", "In", "As", "As", "As", "As", "As", "As", "In", "In", "In", "In", "In", "In", "P", "P", "P", "P", "P", "P", "In", "In", "In", "In", "In", "In", "As", "As", "As", "As", "As", "As", "In", "In", "In", "In", "In", "In", "P", "P", "P", "P", "P", "P", "In", "In", "In", "In", "In", "In", "As", "As", "As", "As", "As", "As", "In", "In", "In", "In", "In", "In", "P", "P", "P", "P", "P", "P", "In", "In", "In", "In", "In", "In", "As", "As", "As", "As", "As", "As", "In", "In", "In", "In", "In", "In", "P", "P", "P", "P", "P", "P", "In", "In", "In", "In", "In", "In", "Ti", "As", "As", "As", "As", "As", "As", "As", "Ti", "Ti", "Ti", "Ti", "Ti", "Ti", "Ti", "Ti", "Ti", "Ti", "Ti", "Ti", "Ti", "Ti", "C", "C", "C", "C", "C", "C", "C", "C", "C", "C", "C", "C", "C", "C", "Ti", "Ti", "Ti", "Ti", "Ti", "Ti", "Ti", "Ti", "Ti", "Ti", "Ti", "Ti", "Ti", "Ti", "Al", "Al", "Al", "Al", "Al", "Al", "Al", "Al", "Al", "Al", "Al", "Al", "Al", "Al", "Ti", "Ti", "Ti", "Ti", "Ti", "Ti", "Ti", "Ti", "Ti", "Ti", "Ti", "Ti", "Ti", "Ti", "C", "C", "C", "C", "C", "C", "C", "C", "C", "C", "C", "C", "C", "C", "Ti", "Ti", "Ti", "Ti", "Ti", "Ti", "Ti", "Ti", "Ti", "Ti", "Ti", "Ti", "Ti", "Ti", "Al", "Al", "Al", "Al", "Al", "Al", "Al", "Al", "Al", "Al", "Al", "Al", "Al", "Al", "Ti", "Ti", "Ti", "Ti", "Ti", "Ti", "Ti", "Ti", "Ti", "Ti", "Ti", "Ti", "Ti", "Ti", "C", "C", "C", "C", "C", "C", "C", "C", "C", "C", "C", "C", "C", "C", "Ti", "Ti", "Ti", "Ti", "Ti", "Ti", "Ti", "Ti", "Ti", "Ti", "Ti", "Ti", "Ti", "Ti", "Al", "Al", "Al", "Al", "Al", "Al", "Al", "Al", "Al", "Al", "Al", "Al", "Al", "Al"], "cartesian_positions_angstrom": [[-0.363, 3.93, -17.849], [-1.266, 6.687, -17.861], [1.758, 6.056, -17.845], [-3.405, 4.556, -17.854], [-4.286, 7.298, -17.856], [-2.157, 9.419, -17.842], [-7.332, 7.915, -17.793], [0.553, 1.195, -17.77], [2.671, 3.331, -17.78], [-9.172, 13.357, -17.759], [-5.22, 10.009, -17.77], [-7.016, 15.488, -17.766], [-8.243, 10.613, -17.744], [-6.127, 12.745, -17.75], [-2.103, 3.452, -16.703], [-5.97, 6.807, -16.707], [0.04, 5.576, -16.713], [0.943, 2.844, -16.655], [-0.854, 8.296, -16.675], [-2.988, 6.194, -16.693], [-4.79, 11.633, -16.631], [-8.733, 14.999, -16.626], [-3.864, 8.903, -16.651], [3.054, 4.967, -16.617], [-7.85, 12.252, -16.576], [-9.942, 10.124, -16.558], [-10.892, 12.865, -16.53], [-6.928, 9.504, -16.535], [-1.698, 5.077, -15.558], [-0.812, 2.368, -15.524], [-3.413, 10.543, -15.514], [-2.565, 7.802, -15.532], [-7.431, 13.905, -15.455], [-9.525, 11.751, -15.43], [0.462, 7.201, -15.503], [-4.693, 5.673, -15.504], [1.286, 4.49, -15.471], [-10.482, 14.528, -15.414], [-5.533, 8.38, -15.445], [-6.55, 11.126, -15.392], [-8.653, 8.965, -15.39], [-8.377, 16.641, -15.392], [-4.008, 7.162, -13.619], [-0.378, 5.682, -13.612], [-8.342, 10.697, -13.54], [-4.921, 10.856, -13.566], [0.634, 1.792, -13.56], [-8.705, 14.782, -13.547], [-6.194, 6.79, -13.541], [1.992, 6.021, -13.455], [-4.191, 4.28, -12.76], [-8.478, 8.614, -12.036], [-8.464, 12.745, -11.988], [-8.481, 16.823, -11.983], [-0.011, 3.791, -11.893], [-4.2, 8.994, -11.832], [-1.892, 8.574, -10.659], [-2.303, 4.201, -10.646], [-6.344, 12.777, -10.464], [2.142, 4.203, -10.432], [-6.384, 8.529, -10.442], [-10.596, 12.694, -10.457], [-6.379, 10.64, -8.922], [-10.616, 10.611, -8.905], [-2.121, 6.387, -9.076], [-2.089, 10.585, -8.963], [2.128, 2.091, -8.918], [2.09, 6.414, -8.968], [-4.247, 10.62, -7.501], [-8.495, 10.62, -7.501], [0.0, 6.372, -7.501], [-4.247, 6.372, -7.501], [-8.495, 14.868, -7.501], [0.0, 2.124, -7.501], [-4.247, 12.744, -6.048], [-8.495, 12.744, -6.048], [0.0, 8.496, -6.048], [-4.247, 8.496, -6.048], [0.0, 0.0, -6.048], [0.0, 4.248, -6.048], [-6.371, 12.744, -4.501], [-10.618, 12.744, -4.501], [-2.124, 8.496, -4.501], [-6.371, 8.496, -4.501], [2.124, 4.248, -4.501], [-2.124, 4.248, -4.501], [-6.371, 10.62, -2.952], [-10.618, 10.62, -2.952], [-2.124, 6.372, -2.952], [-2.124, 10.62, -2.952], [2.124, 2.124, -2.952], [2.124, 6.372, -2.952], [-4.247, 10.62, -1.5], [-8.495, 10.62, -1.5], [0.0, 6.372, -1.5], [-4.247, 6.372, -1.5], [-8.495, 14.868, -1.5], [0.0, 2.124, -1.5], [-4.247, 12.744, -0.047], [-8.495, 12.744, -0.047], [0.0, 8.496, -0.047], [-4.247, 8.496, -0.047], [0.0, 0.0, -0.047], [0.0, 4.248, -0.047], [-6.371, 12.744, 1.5], [-10.618, 12.744, 1.5], [-2.124, 8.496, 1.5], [-6.371, 8.496, 1.5], [2.124, 4.248, 1.5], [-2.124, 4.248, 1.5], [-6.371, 10.62, 3.048], [-10.618, 10.62, 3.048], [-2.124, 6.372, 3.048], [-2.124, 10.62, 3.048], [2.124, 2.124, 3.048], [2.124, 6.372, 3.048], [-4.247, 10.62, 4.501], [-8.495, 10.62, 4.501], [0.0, 6.372, 4.501], [-4.247, 6.372, 4.501], [-8.495, 14.868, 4.501], [0.0, 2.124, 4.501], [-4.247, 12.744, 5.954], [-8.495, 12.744, 5.954], [0.0, 8.496, 5.954], [-4.247, 8.496, 5.954], [0.0, 0.0, 5.954], [0.0, 4.248, 5.954], [-6.371, 12.744, 7.501], [-10.618, 12.744, 7.501], [-2.124, 8.496, 7.501], [-6.371, 8.496, 7.501], [2.124, 4.248, 7.501], [-2.124, 4.248, 7.501], [-6.37, 10.612, 9.166], [-10.555, 10.646, 9.049], [-2.1, 6.366, 9.01], [-2.169, 10.604, 9.108], [2.058, 2.13, 8.996], [2.1, 6.368, 9.035], [-8.536, 15.178, 10.352], [-4.2, 6.16, 10.428], [-0.023, 2.061, 10.476], [-0.009, 6.432, 10.489], [-8.539, 10.616, 10.646], [-4.235, 10.563, 10.724], [-8.524, 13.043, 11.569], [-0.051, 4.251, 11.736], [-4.182, 8.267, 11.847], [0.081, 8.452, 12.16], [-0.087, 0.082, 12.156], [-4.264, 11.891, 13.045], [-9.056, 10.609, 13.109], [-10.471, 12.898, 13.482], [-1.88, 3.673, 13.509], [1.84, 4.324, 13.526], [-2.171, 7.863, 13.552], [-7.036, 13.804, 13.625], [-5.674, 6.935, 13.594], [-6.571, 10.128, 13.643], [2.162, 6.208, 15.49], [0.024, 4.112, 15.49], [0.998, 1.352, 15.489], [-6.961, 8.081, 15.585], [-8.738, 13.46, 15.566], [-3.949, 7.465, 15.55], [-1.812, 9.588, 15.567], [-3.004, 4.744, 15.538], [-0.913, 6.845, 15.542], [-10.832, 11.335, 15.568], [-5.686, 12.886, 15.631], [-4.885, 10.199, 15.607], [3.11, 3.494, 15.545], [-7.852, 10.791, 15.716], [-0.369, 2.474, 16.616], [0.84, 7.339, 16.633], [-12.18, 12.494, 16.674], [-1.297, 5.21, 16.67], [-10.075, 14.61, 16.667], [-3.109, 10.675, 16.731], [-4.334, 5.834, 16.704], [1.766, 4.584, 16.695], [-5.243, 8.553, 16.752], [-2.191, 7.933, 16.746], [-7.031, 13.99, 16.784], [-8.266, 9.155, 16.816], [-9.178, 11.891, 16.817], [-6.12, 11.275, 16.838], [-1.692, 3.568, 17.826], [0.435, 5.705, 17.831], [-0.776, 0.864, 17.85], [1.325, 2.971, 17.844], [-0.466, 8.431, 17.875], [-8.37, 15.126, 17.879], [-3.513, 9.042, 17.896], [-2.607, 6.301, 17.887], [-10.507, 13.008, 17.892], [-5.643, 6.91, 17.901], [-4.404, 11.762, 17.961], [-9.596, 10.261, 17.965], [-7.45, 12.394, 17.972], [-6.542, 9.636, 17.974], [-10.974, 11.324, 20.199], [0.867, 1.313, 20.175], [-6.991, 7.966, 20.224], [-7.914, 10.703, 20.234], [-8.843, 13.457, 20.201], [2.995, 3.436, 20.167], [2.1, 6.159, 20.15], [-3.045, 4.629, 20.168], [-3.963, 7.361, 20.187], [-4.868, 10.092, 20.222], [-5.778, 12.832, 20.234], [-0.026, 4.034, 20.149], [-0.928, 6.763, 20.169], [-1.836, 9.484, 20.188], [-10.503, 12.986, 22.492], [1.333, 2.97, 22.478], [-6.556, 9.649, 22.504], [-7.468, 12.381, 22.504], [-8.38, 15.11, 22.492], [-0.791, 0.846, 22.477], [-1.699, 3.577, 22.474], [-2.609, 6.308, 22.48], [-3.521, 9.04, 22.496], [-4.432, 11.773, 22.506], [-9.593, 10.257, 22.504], [0.425, 5.702, 22.473], [-0.485, 8.432, 22.48], [-5.643, 6.917, 22.496], [-9.183, 11.886, 23.666], [-10.092, 14.615, 23.656], [-5.232, 8.543, 23.665], [-6.146, 11.277, 23.671], [-7.059, 14.009, 23.668], [-12.216, 12.491, 23.656], [-0.38, 2.475, 23.642], [-1.287, 5.204, 23.641], [-2.197, 7.934, 23.651], [-3.108, 10.666, 23.664], [-8.27, 9.153, 23.672], [1.743, 4.599, 23.643], [0.837, 7.328, 23.64], [-4.32, 5.81, 23.651], [-10.897, 11.391, 24.828], [0.938, 1.376, 24.818], [-6.946, 8.047, 24.831], [-7.86, 10.782, 24.833], [-8.773, 13.514, 24.828], [3.061, 3.5, 24.818], [2.155, 6.227, 24.808], [-2.998, 4.706, 24.811], [-3.909, 7.437, 24.82], [-4.822, 10.171, 24.831], [-5.737, 12.905, 24.834], [0.031, 4.103, 24.808], [-0.874, 6.83, 24.81], [-1.785, 9.56, 24.82], [-10.441, 13.06, 27.126], [1.395, 3.045, 27.119], [-6.499, 9.725, 27.126], [-7.41, 12.456, 27.13], [-8.317, 15.184, 27.126], [-0.73, 0.921, 27.119], [-1.638, 3.65, 27.111], [-2.548, 6.382, 27.112], [-3.462, 9.116, 27.118], [-4.374, 11.849, 27.126], [-9.533, 10.332, 27.13], [0.486, 5.774, 27.111], [-0.423, 8.507, 27.112], [-5.586, 6.992, 27.118], [-10.891, 11.383, 29.43], [0.943, 1.367, 29.424], [-6.952, 8.052, 29.419], [-7.861, 10.781, 29.429], [-8.768, 13.508, 29.431], [3.067, 3.491, 29.424], [2.156, 6.222, 29.413], [-3.003, 4.708, 29.406], [-3.916, 7.443, 29.408], [-4.829, 10.176, 29.418], [-5.738, 12.905, 29.429], [0.033, 4.098, 29.413], [-0.88, 6.832, 29.406], [-1.792, 9.567, 29.409], [-9.181, 11.881, 30.599], [-10.088, 14.609, 30.595], [-5.238, 8.546, 30.579], [-6.149, 11.276, 30.592], [-7.057, 14.004, 30.599], [-12.212, 12.485, 30.595], [-0.38, 2.471, 30.581], [-1.291, 5.203, 30.571], [-2.203, 7.937, 30.569], [-3.114, 10.67, 30.579], [-8.272, 9.152, 30.593], [1.744, 4.595, 30.582], [0.833, 7.328, 30.572], [-4.326, 5.813, 30.57], [-10.501, 12.984, 31.764], [1.33, 2.97, 31.753], [-6.559, 9.646, 31.754], [-7.469, 12.377, 31.766], [-8.376, 15.106, 31.767], [-0.794, 0.846, 31.751], [-1.702, 3.576, 31.74], [-2.614, 6.308, 31.733], [-3.524, 9.041, 31.738], [-4.436, 11.77, 31.753], [-9.592, 10.253, 31.765], [0.42, 5.701, 31.74], [-0.491, 8.432, 31.733], [-5.647, 6.917, 31.741], [-10.943, 11.312, 34.078], [0.872, 1.291, 34.066], [-7.021, 7.986, 34.042], [-7.927, 10.708, 34.08], [-8.828, 13.444, 34.079], [3.011, 3.412, 34.065], [2.103, 6.139, 34.033], [-3.064, 4.634, 34.015], [-3.965, 7.378, 34.013], [-4.898, 10.109, 34.05], [-5.808, 12.842, 34.072], [-0.025, 4.025, 34.031], [-0.939, 6.764, 34.014], [-1.85, 9.499, 34.016]]}}], "notes_on_the_results": {"notes": ["in cells 1 and 2 the two interfaces together are rich in the semiconductor's anions, as the search could choose among a face's endings and add atoms; a real contact with fewer to draw on could have another barrier", "at electron barriers under 0.10 eV the Fermi level is inside r²SCAN's own conduction band, whose electrons may hold the barrier up", "a negative interface energy may mean that the two crystals gain by reacting, or may come from where a free chemical potential was put in its range. The barrier is that of the arrangements found, and another search could give a different one", "the search could add or remove atoms at the chemical potentials given, as if from a reservoir, and the interface energy includes what that gained; had the two crystals been their only source, with pure elements left over or the alloy's proportions shifted, the same cells would give 1.26 J/m², or less if those elements reacted in turn", "along (001) this ordered alloy is a stack of pure planes, and the search tried only three of each face's four endings, so which parent compound's layer meets the contact, and a surplus of up to a plane, may come from that limit or from only a slight preference"]}, "run_times": ["structure search with the learned potential PET-MAD, 2 runs (279 to 328 atoms): 1,301 to 1,481 s each on 16 vCPUs (AMD EPYC).", "r²SCAN relaxation in our DFT code, 2 runs (279 to 328 atoms): 460 to 1,063 s each on 60 vCPUs (Intel Xeon).", "r²SCAN single point in our DFT code (279 atoms): 2,111 s on 60 vCPUs (Intel Xeon).", "r²SCAN single point in our DFT code (328 atoms): 489 s on 60 vCPUs (Intel Xeon)."]}